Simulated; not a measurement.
{"formula": "Ca2MgPd3Ga4", "space_group": "P-4m2", "property": "optical response and colour of a metal", "method": {"name": "r²SCAN", "program": "dft", "known_error": "In our tests on 21 metals, its reflectance near 633 nm missed the measured one by 4 percentage points in the median, but by 19 to 28 in copper, TiN and AuAl₂, and in an earlier test by 38 in VN."}, "notes": ["The spectrum is that of independent particles, without local fields or spin–orbit coupling. The free electrons' damping isn't calculated, but taken as 0.1 eV. The transitions between bands are smeared by 0.1 eV, and their lifetimes, which would smooth peaks and dips, are left out.", "A reflectance is a flat surface's at normal incidence, and the colour is that of its mirror reflection in daylight. They and ε are means over polarisations. The film is free-standing and has that mean ε, and the sunlight is AM1.5G. The sphere is far smaller than the wavelength, and a value for a range is a mean over photon energy. The dip is the lowest clear local minimum from 390 to 750 nm, and its place is only rough.", "The lowest plasmon is taken as the first energy at which ε₁ rises through zero with an ε₂ under 2, or under 5 if that zero is sharp. The strongest peak of energy loss can lie far higher. Over 8 eV ε₁ often grazes zero, so the plasmon can be many eV wide, and another zero could have counted. Its energy hasn't been tested against measurement."], "values": {"unscreened_plasma_energy_of_free_electrons_eV": 5.44, "least_unscreened_plasma_energy_over_polarisations_eV": 3.71, "polarisation_of_plasmon_and_onset": "across c", "lowest_plasmon_eV": 12.67, "interband_onset_eV": null, "reflectance_percent": {"450 nm": 60, "550 nm": 75, "633 nm": 80, "650 nm": 80}, "permittivity_at_633_nm": {"ε1": -15, "ε2": 8.2}, "dip_in_reflectance": {"wavelength_nm": 390, "reflectance_percent": 33}, "interband_ε2": {"0.5 eV": 106, "0.75 eV": 47, "1 eV": 31, "1.25 eV": 25, "1.5 eV": 15, "2 eV": 7.2, "3 eV": 3.8, "5 eV": 4.9}, "plasmonic_quality_−ε1/ε2_at_633_nm": 1.9, "colour_CIELAB": {"L*": 90, "a*": -2, "b*": 13, "C*": 14}, "sunlight_absorbed_by_an_opaque_piece_percent": 24, "daylight_through_a_10_nm_film_percent": 44, "width_of_hyperbolic_range_eV": 0.0, "absorption_of_a_small_sphere_in_water_um2_per_um3": {"400 to 700 nm": 37, "700 to 1350 nm": 2.9}, "mean_interband_ε2_from_800_to_2500_nm": 38}, "structure": {"cell": {"a": 4.135, "c": 11.323}, "sites": [["Ca", "2g", 0, 0.5, 0.2607], ["Mg", "1a", 0, 0, 0], ["Pd", "1b", 0.5, 0.5, 0], ["Pd", "2g", 0, 0.5, 0.6307], ["Ga", "1c", 0.5, 0.5, 0.5], ["Ga", "1d", 0, 0, 0.5], ["Ga", "2g", 0, 0.5, 0.8514]], "relaxed_in": "r²SCAN", "starting_structure": "a calculated one from the Alexandria database"}, "ground_state": {"method": "r²SCAN", "program": "dft", "energy_above_hull_meV_per_atom": 67, "magnetic_order": "none"}, "notes_on_the_results": {"notes": ["The free electrons' plasma energy is 5.44 eV (6.1 across c and 3.7 along c). The plasmon is given for light polarised across c, where the crystal conducts best. That polarisation's ε₁ first rises through zero at 6.43 eV, but with an ε₂ of 3.5 that is too damped to count as a plasmon. With such a loss a zero counts only if its width is under a fifth of its energy, and this one's width is 5.90 eV. The lowest zero that is sharp, or has little loss, is the plasmon at 12.67 eV. By axis, the lowest plasmons are: none under 8 eV (a zero at 6.43 eV is too damped) across c and 3.04 eV along c.", "Up to 8 eV, the mean ε₂ of the transitions between bands has a local peak of 6.7 at 3.6 eV. For light polarised across c, the ε₂ of the transitions between bands is already over 1 at 0.3 eV, the lowest energy that is looked at, so no onset is given. A clear window, in which it stays under 1 just above the plasmon, is looked for only where the plasmon lies under 5 eV.", "At 633 nm, depending on the polarisation, it reflects 79% across c and 82% along c, a contrast of 2 points by the unrounded values.", "Between 0.5 and 5 eV, a small sphere of it in water absorbs with its most prominent peak at 2.85 eV, where its cross-section for each volume is 78 μm² per μm³ and ε is −2.9 + 2.9i for the polarisation that absorbs most. By 5 eV that cross-section has risen further, to 95. The sphere's plasmon needs ε₁ near −3.5 and a small ε₂.", "From 3.04 eV to 3.69 eV, ε₁ is negative for one polarisation and positive for another, and that is the widest of several such stretches. But to count as hyperbolic it has to be larger in size than ε₂ in both, and no such range is 0.05 eV wide. Within that stretch it comes nearest at 3.14 eV, where ε is −1.3 + 4.7i across c and 1.2 + 4.6i along c."]}, "run_times": {"this_property": ["r²SCAN single point with independent-particle optics (10 atoms, 324 k-points, 162-point k-mesh for the optics, 155 bands, k·p interpolation between the k-points): 97 s on 4 vCPUs (AMD EPYC)."]}}